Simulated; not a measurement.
{"formula": "LaPtSi2", "space_group": "Cmcm", "property": "relaxed structure and formation energy", "method": {"name": "r²SCAN", "program": "dft", "known_error": "On alloys and other crystals with few anions or none in our tests, it missed measured formation enthalpies by 0.05 eV per atom and volumes by 1.5% on average."}, "notes": ["A learned potential took the relaxation's first steps, and DFT finished it. No distortion of lower symmetry was looked for, except any that an order of spins or orbitals brings, so the crystal may be unstable against one.", "The values with spin–orbit coupling rest on a further run, with no atom moved. All the others leave it out.", "The hull is built from a list of measured and predicted phases of these elements, in the same method. Most of those were relaxed by a learned potential and then loosely by DFT, which in a few left the potential's cell as it was.", "In our tests the cohesive energies of 22 transition metals missed by 0.4 eV per atom on average, and a compound carries its elements' errors in proportion.", "The states at the Fermi level are averaged over about 0.1 eV.", "A label such as Si1 counts that element's sites, in the structure's order.", "The formation energy is relative to double hcp La, fcc Pt and diamond Si.", "Our list of phases has no other structure of this formula, so none was compared."], "structure": {"cell": {"a": 4.366, "b": 16.894, "c": 4.271}, "sites": [["La", "4c", 0, 0.1057, 0.25], ["Pt", "4c", 0, 0.3192, 0.25], ["Si", "4c", 0, 0.4637, 0.25], ["Si", "4c", 0, 0.751, 0.25]], "relaxed_in": "r²SCAN", "before_relaxation": {"source": "a calculated one from the Materials Project", "space_group": "Cmcm", "cell": {"a": 4.35, "b": 16.916, "c": 4.273}, "sites": [["La", "4c", 0, 0.1054, 0.25], ["Pt", "4c", 0, 0.3195, 0.25], ["Si", "4c", 0, 0.464, 0.25], ["Si", "4c", 0, 0.7504, 0.25]]}}, "values": {"formation_energy_eV_per_atom": -1.101, "energy_above_hull_meV_per_atom": 0, "cohesive_energy_eV_per_atom": 5.84, "band_gap_eV": 0.0, "states_at_fermi_level_per_eV_per_atom": 0.33, "unenhanced_sommerfeld_coefficient_mJ_per_K2_per_mol_of_atoms": 0.78, "density_g_per_cm3": 8.23, "volume_Å3_per_atom": 19.69, "magnetic_order": "none", "formation_energy_with_spin_orbit_eV_per_atom": -1.099, "band_gap_with_spin_orbit_eV": 0.0, "states_at_fermi_level_with_spin_orbit_per_eV_per_atom": 0.34, "dimensions_of_bonding": 3, "is_polar": false, "nearest_neighbours_Å": {"Pt–Si": 2.44, "La–Si": 3.23}, "neighbours": {"La": "10 Si at 3.23 to 3.29 Å and 4 Pt at 3.31 Å", "Pt": "5 Si (3 at 2.44 and 2 at 2.47 Å) and 4 La at 3.31 Å", "Si1": "1 Pt at 2.44 Å, 2 Si at 2.46 Å and 6 La (2 at 3.24 and 4 at 3.27 Å)", "Si2": "4 Pt (2 at 2.44 and 2 at 2.47 Å), 4 Si at 3.05 Å and 4 La (2 at 3.23 and 2 at 3.29 Å)"}, "shortest_distances_of_other_pairs_Å": {"Pt–Pt": 3.85}, "lowest_mixture_of_other_formulas": [{"formula": "La2Pt3Si5", "space_group": "Ibam", "share_of_atoms": 0.625, "formation_energy_eV_per_atom": -1.063, "structure_is_by_analogy": true}, {"formula": "La2PtSi3", "space_group": "P6/mmm", "share_of_atoms": 0.375, "formation_energy_eV_per_atom": -1.102, "structure_is_from": "our own calculations"}], "energy_above_that_mixture_meV_per_atom": -23}, "notes_on_the_results": {"notes": ["The relaxed crystal is itself among the listed phases, one from the Materials Project, and the Materials Project or the COD lists a sample in its space group.", "No lower state came from starting with parallel or opposed spins."]}, "run_times": {"relaxation_and_ground_state": ["r²SCAN single point, 9 runs (8 atoms): from 10 s (224 k-points, light settings) to 73 s (224 k-points, spin-polarised, light settings) on 4 vCPUs, summing to 4.1 min.", "r²SCAN single point, 4 runs (16 atoms, spin-polarised, light settings): from 12 s to 61 s (both of those: 144 k-points) on 16 vCPUs, summing to 1.8 min.", "r²SCAN relaxation (8 atoms, 280 k-points, 6 steps): 13 s on 16 vCPUs (AMD EPYC).", "r²SCAN single point with band energies (8 atoms, 270 k-points, bands at 236 k-points): 9 s on 16 vCPUs (Intel Xeon).", "r²SCAN single point with density of states (8 atoms, 189 k-points, 1,512-point k-mesh for the density of states): 4 s on 16 vCPUs (AMD EPYC).", "r²SCAN+SOC single point with density of states (8 atoms, 189 k-points, 1,512-point k-mesh for the density of states): 99 s on 16 vCPUs (Intel Xeon).", "Together these used 78 vCPU-minutes."]}}